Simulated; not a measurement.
{"formula": "CuGaAl4Se8", "space_group": "P-42m", "property": "band gap", "method": {"name": "HSE06, without phonons or spin–orbit coupling, but for the values that name the coupling", "program": "dft", "known_error": "In our tests on 80 compounds of Cu or Ag, HSE06 missed the measured gap by 0.35 eV on average, and was usually too narrow."}, "structure": {"cell": {"a": 5.458, "c": 11.204}, "sites": [["Cu", "1a", 0, 0, 0], ["Ga", "1b", 0.5, 0.5, 0.5], ["Al", "4m", 0, 0.5, 0.246], ["Se", "4n", 0.2366, 0.2366, 0.382], ["Se", "4n", 0.2573, 0.2573, 0.876]], "relaxed_in": "r²SCAN", "starting_structure": "a calculated one, made by putting other elements into a structure from the Materials Project or the Crystallography Open Database and relaxing it with the learned potential PET-OMat"}, "values": {"band_gap_eV": 2.02, "gap_type": "indirect", "valence_top_at": "A", "conduction_bottom_at": "Γ", "least_direct_gap_eV": 2.22, "least_direct_gap_at": "M", "band_gap_with_spin_orbit_eV": 2.01}, "ground_state": {"method": "r²SCAN", "program": "dft", "energy_above_hull_meV_per_atom": 9, "band_gap_eV": 1.29, "magnetic_order": "none"}, "notes_on_the_results": {"notes": ["The gap with spin–orbit coupling is HSE06's, less the 0.01 eV that the coupling takes from the gap in r²SCAN on this structure."]}, "run_times": {"this_property": ["HSE06 single point with band energies (14 atoms, 75 k-points, bands at 5 k-points): 47 s on 16 vCPUs (AMD EPYC).", "r²SCAN+SOC single point with band energies (14 atoms, 32 k-points, with a search for the band edges over many further k-points): 68 s on 16 vCPUs (AMD EPYC).", "Together these used 31 vCPU-minutes.", "Of these, the runs added for a study of the band edges with spin–orbit coupling (methods run: r²SCAN+SOC) used 18 vCPU-minutes.", "A calculation may also rest on runs that weren't added for it."]}}